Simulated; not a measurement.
{"formula": "Nb2Cr3Ru", "space_group": "P6_3/mmc", "property": "orbital make-up of the electronic states", "method": {"name": "r²SCAN, with Löwdin's projections of the states", "program": "our DFT code", "known_error": "In our tests on 61 crystals, our DFT code and VASP agreed within 0.05 eV on a centre and 1 point on a share nine times in ten, but another choice of orbitals often changes a share by 10 to 60% of itself, and typically moves a centre by 0.1 eV, or by 0.3 for an early metal's d and 0.7 for a metal's p."}, "notes": ["Our DFT code projects the states on free atoms' orbitals, made orthogonal by Löwdin's method, and our own script averages over energy, so counts and shares are approximate.", "A shell's centre is the mean energy of the middle 80% of its filled states, over all its element's atoms, and its marks are the means around their 10% and 90% points. Its count includes its share of the bonds, so a formally empty shell has one too.", "Energies are from the Fermi level, and states are counted down to −12 eV, or −17 for Nb 4d and Cr 3d. A shell may have gaps between its marks, so its centre is a mean and needn't be a level. Weight in a distant band can pull a mark far out, and the centre too.", "Densities of states are of both spins, and are converged to about 5%, except beside narrow peaks and in dips. Those at the Fermi level are averaged over about 0.1 eV, so beside a steep edge they take in its tail.", "The rest of the states lies in shells that aren't named, such as most elements' outer s, or in no orbital, as between the atoms. Most metals' empty p shells aren't projected on, so their neighbours' counts and shares take in part of that weight.", "The remaining notes are on the crystal's structure and ground state.", "r²SCAN puts the magnetic metals Cr, Fe and Co too low in energy beside many of their compounds, so one that has been made can seem unstable, most of all where that element is among its competing phases.", "r²SCAN can give a metal moments that are too large, or that the real one lacks, and can choose the wrong order."], "caution": "The crystal's structure or ground state is in some doubt; see the notes after the results.", "structure": {"cell": {"a": 4.933, "c": 8.264}, "sites": [["Nb", "4f", "1/3", "2/3", 0.0615], ["Cr", "6h", 0.827, 0.654, 0.25], ["Ru", "2a", 0, 0, 0]], "relaxed_in": "r²SCAN", "starting_structure": "a calculated one from the Alexandria database"}, "values": {"filled_shells": {"Nb 4d": {"electrons_per_atom": 4.1, "centre_eV": -2.27, "lower_mark_eV": -4.4, "upper_mark_eV": -0.5}, "Cr 3d": {"electrons_per_atom": 5.1, "centre_eV": -2.12, "lower_mark_eV": -4.1, "upper_mark_eV": -0.5}, "Ru 4d": {"electrons_per_atom": 7.3, "centre_eV": -3.11, "lower_mark_eV": -4.5, "upper_mark_eV": -1.0}}, "states_at_the_fermi_level_per_eV_per_atom": 0.98, "mean_states_per_eV_per_atom_in_ranges_from_the_fermi_level": {"−1.5 to 0 eV": 1.05, "−0.3 to 0 eV": 1.01, "0 to 0.3 eV": 1.16, "0 to 1.5 eV": 1.02}, "shares_at_the_fermi_level_percent": {"Cr 3d": 48, "Nb 4d": 32, "Ru 4d": 13, "the rest": 7}, "states_at_the_fermi_level_per_eV_per_atom_of_its_element": {"Nb 4d": 0.94, "Cr 3d": 0.94, "Ru 4d": 0.78}}, "ground_state": {"method": "r²SCAN", "program": "our DFT code", "energy_above_hull_meV_per_atom": 180, "magnetic_order": "antiferromagnetic"}, "notes_on_the_results": {"notes": ["Within 1.5 eV of the Fermi level the density of states, per eV and atom and averaged over about 0.1 eV, is highest (1.32) at −1.05 eV. Within 1.5 eV of the Fermi level it is lowest (0.71) at +0.90 eV.", "The remaining notes are on the crystal's structure and ground state.", "In its magnetic order, a distortion strains the crystal by up to 1.1% and shifts atoms by up to 0.05 Å, which is averaged out in the structure that is given."]}, "run_times": {"this_property": ["Our DFT code, r²SCAN single point with density of states (24 atoms, 140 k-points, 896-point k-mesh for the density of states, spin-polarised): 2.0 min on 16 vCPUs (AMD EPYC)."]}}